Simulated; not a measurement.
{"formula": "Ca6Pd2O", "space_group": "P2_1/c", "property": "orbital make-up of the electronic states", "method": {"name": "r²SCAN, with Löwdin's projections of the states", "program": "our DFT code", "known_error": "In our tests on 61 crystals, our DFT code and VASP agreed within 0.05 eV on a centre and 1 point on a share nine times in ten, but another choice of orbitals often changes a share by 10 to 60% of itself, and typically moves a centre by 0.1 eV, or by 0.3 for an early metal's d and 0.7 for a metal's p."}, "notes": ["Our DFT code projects the states on free atoms' orbitals, made orthogonal by Löwdin's method, and our own script averages over energy, so counts and shares are approximate.", "A shell's centre is the mean energy of the middle 80% of its filled states, over all its element's atoms, and its marks are the means around their 10% and 90% points. Its count includes its share of the bonds, so a formally empty shell has one too.", "What a shell has below the lowest energy that is counted, as in the 2s bands of N, O and F, is left out, so its count can be short.", "Energies are from the Fermi level, and states are counted down to −12 eV. A shell may have gaps between its marks, so its centre is a mean and needn't be a level. Weight in a distant band can pull a mark far out, and the centre too.", "Densities of states are of both spins, and are converged to about 5%, except beside narrow peaks and in dips. Those at the Fermi level are averaged over about 0.1 eV, so beside a steep edge they take in its tail.", "The empty d shell of Ca is projected on for the shares, and not for the counts.", "The d shell of Ca is wide enough to take in part of the neighbours' states, so its weight at the Fermi level can be too high."], "caution": "Some of these results are doubtful; see the notes after them.", "values": {"filled_shells": {"Pd 4d": {"electrons_per_atom": 9.7, "centre_eV": -2.97, "lower_mark_eV": -3.2, "upper_mark_eV": -2.8}, "O 2p": {"electrons_per_atom": 5.5, "centre_eV": -4.8, "lower_mark_eV": -4.9, "upper_mark_eV": -3.9}}, "states_at_the_fermi_level_per_eV_per_atom": 0.36, "mean_states_per_eV_per_atom_in_ranges_from_the_fermi_level": {"−1.5 to 0 eV": 0.39, "−0.3 to 0 eV": 0.42, "0 to 0.3 eV": 0.38, "0 to 1.5 eV": 0.71}, "shares_at_the_fermi_level_percent": {"Ca 3d": 56, "Pd 4d": 3, "O 2p": 1, "the rest": 40}, "states_at_the_fermi_level_per_eV_per_atom_of_its_element": {"Ca 3d": 0.3, "Pd 4d": 0.051, "O 2p": 0.042}}, "structure": {"cell": {"a": 6.617, "b": 7.466, "c": 11.447, "beta": 124.13}, "sites": [["Ca", "4e", 0.1217, 0.0352, 0.2387], ["Ca", "4e", 0.2158, 0.6999, 0.0595], ["Ca", "4e", 0.3629, 0.161, 0.0578], ["Pd", "4e", 0.288, 0.1038, 0.7519], ["O", "2a", 0, 0, 0]], "relaxed_in": "r²SCAN", "starting_structure": "a calculated one from the Alexandria database"}, "ground_state": {"method": "r²SCAN", "program": "our DFT code", "energy_above_hull_meV_per_atom": 63, "magnetic_order": "none"}, "notes_on_the_results": {"notes": ["Within 1.5 eV of the Fermi level the density of states, per eV and atom and averaged over about 0.1 eV, is highest (1.04) at +1.10 eV. Within 1.5 eV of the Fermi level it is lowest (0.21) at the lower end of that range.", "The rest of the states lies in shells that aren't named, such as most elements' outer s, or in no orbital, as between the atoms. At the Fermi level it is so large that the named shells are a poor description. Most metals' empty p shells aren't projected on, so their neighbours' counts and shares take in part of that weight."]}, "run_times": {"this_property": ["Our DFT code, r²SCAN single point with density of states, 2 runs (18 atoms, 120 k-points, 630-point k-mesh for the density of states): 64 s to 1.9 min each on 16 vCPUs.", "Of these, the runs added for the analysis of the shells (methods run: r²SCAN) used 31 vCPU-minutes.", "Of these, the runs added for the analysis of the Fermi level (methods run: r²SCAN) used 17 vCPU-minutes.", "A calculation may also rest on runs that weren't added for it."]}}